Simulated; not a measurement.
{"formula": "Al9Si2O16(BO3)", "space_group": "Cm", "property": "relaxed structure and formation energy", "method": {"name": "r²SCAN", "program": "dft", "known_error": "On oxides and halides in our tests, it missed measured formation enthalpies by 0.07 eV per atom and volumes by 1% on average. Its competing phases and elements may have used any of our builds. Put on one zero, their energies agreed within 0.13 meV per atom in nine of ten, but about one magnetic run in fifty ended in another state."}, "notes": ["A learned potential took the relaxation's first steps, and DFT finished it. No distortion of lower symmetry was looked for, except any that an order of spins or orbitals brings, so the crystal may be unstable against one.", "The hull is built from a list of measured and predicted phases of these elements, in the same method. Most of those were relaxed by a learned potential and then loosely by DFT, which in a few left the potential's cell as it was.", "A label such as Al1 counts that element's sites, in the structure's order.", "Our list of phases has no other structure of this formula, so none was compared.", "The relaxed crystal is itself among the listed phases, one from the Materials Project.", "The gap in r²SCAN is typically 20 to 30% too narrow, by our tests."], "structure": {"cell": {"a": 14.981, "b": 5.745, "c": 7.605, "beta": 92.49}, "sites": [["Al", "2a", 0, 0, 0], ["Al", "2a", 0.0448, 0, 0.6464], ["Al", "2a", 0.1971, 0, 0.9845], ["Al", "2a", 0.309, 0, 0.4632], ["Al", "2a", 0.5414, 0, 0.643], ["Al", "4b", 0.1243, 0.2432, 0.3139], ["Al", "4b", 0.3637, 0.2472, 0.7969], ["Si", "2a", 0.4507, 0, 0.1424], ["Si", "2a", 0.6962, 0, 0.9706], ["B", "2a", 0.7701, 0, 0.5111], ["O", "2a", 0.0599, 0, 0.2047], ["O", "2a", 0.0966, 0, 0.8592], ["O", "2a", 0.197, 0, 0.3887], ["O", "2a", 0.2909, 0, 0.8582], ["O", "2a", 0.3799, 0, 0.2914], ["O", "2a", 0.4264, 0, 0.6912], ["O", "2a", 0.5539, 0, 0.2223], ["O", "2a", 0.6158, 0, 0.8258], ["O", "2a", 0.696, 0, 0.4016], ["O", "2a", 0.7934, 0, 0.8804], ["O", "2a", 0.9412, 0, 0.7556], ["O", "4b", 0.0603, 0.2471, 0.5225], ["O", "4b", 0.1942, 0.269, 0.0966], ["O", "4b", 0.308, 0.2905, 0.5681], ["O", "4b", 0.4374, 0.23, 0.0128]], "relaxed_in": "r²SCAN", "before_relaxation": {"source": "a calculated one from the Materials Project", "space_group": "Cm", "cell": {"a": 15.172, "b": 5.793, "c": 7.676, "beta": 92.37}, "sites": [["Al", "2a", 0, 0, 0], ["Al", "2a", 0.0439, 0, 0.644], ["Al", "2a", 0.1961, 0, 0.98], ["Al", "2a", 0.3086, 0, 0.4615], ["Al", "2a", 0.5424, 0, 0.6398], ["Al", "4b", 0.125, 0.2432, 0.3111], ["Al", "4b", 0.3643, 0.2467, 0.7973], ["Si", "2a", 0.4512, 0, 0.1436], ["Si", "2a", 0.6975, 0, 0.9661], ["B", "2a", 0.7703, 0, 0.5105], ["O", "2a", 0.061, 0, 0.2029], ["O", "2a", 0.0955, 0, 0.8565], ["O", "2a", 0.1977, 0, 0.3842], ["O", "2a", 0.2912, 0, 0.8569], ["O", "2a", 0.3819, 0, 0.2941], ["O", "2a", 0.428, 0, 0.6933], ["O", "2a", 0.5549, 0, 0.2203], ["O", "2a", 0.6213, 0, 0.8138], ["O", "2a", 0.697, 0, 0.3993], ["O", "2a", 0.7961, 0, 0.8831], ["O", "2a", 0.9411, 0, 0.755], ["O", "4b", 0.0598, 0.2461, 0.519], ["O", "4b", 0.1937, 0.2691, 0.0921], ["O", "4b", 0.3078, 0.2904, 0.5677], ["O", "4b", 0.4378, 0.2302, 0.0141]]}}, "values": {"formation_energy_eV_per_atom": -3.193, "energy_above_hull_meV_per_atom": 12, "cohesive_energy_eV_per_atom": 6.48, "band_gap_eV": 5.67, "gap_is_direct": false, "least_direct_gap_eV": 5.78, "density_g_per_cm3": 3.12, "volume_Å3_per_atom": 10.55, "magnetic_order": "none", "dimensions_of_bonding": 3, "is_polar": true, "nearest_neighbours_Å": {"B–O": 1.36, "Si–O": 1.58, "Al–O": 1.72}, "neighbours": {"Al1": "5 O at 1.76 to 2.02 Å [AlO₅ trigonal bipyramid]", "Al2, Al3 and Al5": "4 O at 1.72 to 1.79 Å [AlO₄, with angles of 86 to 122°]", "Al4": "5 O (4 at 1.72 to 1.85 and 1 at 2.42 Å)", "Al6 and Al7": "6 O at 1.85 to 2.00 Å [AlO₆ octahedron, angles 80 to 101°]", "Si1 and Si2": "4 O at 1.58 to 1.66 Å [SiO₄ tetrahedron, angles 106 to 113°]", "B": "3 O (1 at 1.36 and 2 at 1.39 Å)", "O1, O3 and O4": "3 Al at 1.74 to 1.87 Å", "O2 and O12": "3 Al at 1.72 to 1.89 Å", "O5 and O8": "1 Si at 1.58 to 1.60 Å and 1 Al at 1.72 to 1.74 Å (Si–O–Al 171 to 176°)", "O6": "4 Al (1 at 1.78, 2 at 1.90 and 1 at 2.42 Å)", "O7, O10 and O15": "1 Si at 1.64 to 1.66 Å and 2 Al at 1.82 to 1.94 Å", "O9 and O14": "1 B at 1.36 to 1.39 Å and 2 Al at 1.85 to 1.93 Å", "O11": "4 Al (1 at 1.79, 2 at 1.89 and 1 at 2.02 Å)", "O13": "1 Si at 1.64 Å and 2 Al at 1.77 and 2.00 Å"}, "shortest_distances_of_other_pairs_Å": {"Al–Al": 2.79, "Al–Si": 2.87, "Si–Si": 3.96}, "lowest_mixture_of_other_formulas": [{"formula": "Al7Si3O15(BO3)", "space_group": "Pnma", "share_of_atoms": 0.585, "formation_energy_eV_per_atom": -3.17, "structure_is_from": "the Materials Project"}, {"formula": "Al2O3", "space_group": "R-3c", "share_of_atoms": 0.292, "formation_energy_eV_per_atom": -3.308, "structure_is_from": "the Materials Project"}, {"formula": "Al16Si2B6O37", "space_group": "C2/m", "share_of_atoms": 0.123, "formation_energy_eV_per_atom": -3.127, "structure_is_from": "OQMD"}], "energy_above_that_mixture_meV_per_atom": 12}, "notes_on_the_results": {"notes": ["Through its 4 to 6 O, each Al shares edges with 0 to 4 Al, and corners with 3 to 7 Al (Al–O–Al 111 to 147°), 0 to 2 Si and 0 to 2 B. Through its 4 O, each Si shares corners with 7 Al. Through its 3 O, B shares corners with 6 Al.", "The formation energy is relative to fcc Al, diamond Si, α-rhombohedral B and O₂ molecules.", "No moments survive from a start with parallel spins.", "The band gap is indirect, from the zone-boundary point k = (0.5, 0.5, 0) to Γ. The least direct gap lies at Γ. Here k is in the reciprocal axes of the conventional cell."]}, "run_times": {"relaxation_and_ground_state": ["The learned potential PET-MAD, first guess at the structure, which DFT may not use (31 atoms): 14 s on 4 vCPUs (Intel Xeon).", "r²SCAN single point, 2 runs (31 atoms): 14 s (36 k-points, spin-polarised) and 14 s (120 k-points) on 16 vCPUs (AMD EPYC).", "r²SCAN relaxation (31 atoms, 36 k-points, 5 steps): 12 s on 16 vCPUs (AMD EPYC).", "r²SCAN single point with band energies, 2 runs (31 atoms, 36 k-points): 13 s (bands at 27 k-points) and 24 s (bands at 79 k-points) on 16 vCPUs (AMD EPYC).", "Together these used 21 vCPU-minutes."]}}